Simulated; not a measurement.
{"formula": "Zr2RhIr3Si4", "space_group": "P-4m2", "property": "plasma frequency and Fermi velocity", "method": {"name": "r²SCAN", "program": "The DFT code and BoltzTraP2 26.3.1", "known_error": "In our tests on 28 metals, its plasma frequencies missed the measured ones by 13% in the median and were mostly too high, most of all in the magnets Fe and FeSn, at 1.7 and 2.6 times the measured."}, "notes": ["BoltzTraP2 interpolated the bands from 324 irreducible k-points. The sums over the Fermi surface are at 300 K, without spin–orbit coupling. The plasma frequency is Drude's, unscreened. All electrons are taken to have one mean free path λ, which isn't calculated. Correlations that make electrons heavier are left out."], "structure": {"cell": {"a": 4.02, "c": 9.703}, "sites": [["Zr", "2g", 0, 0.5, 0.2535], ["Rh", "1a", 0, 0, 0], ["Ir", "1b", 0.5, 0.5, 0], ["Ir", "2g", 0, 0.5, 0.6295], ["Si", "1c", 0.5, 0.5, 0.5], ["Si", "1d", 0, 0, 0.5], ["Si", "2g", 0, 0.5, 0.8669]], "relaxed_in": "r²SCAN", "starting_structure": "a calculated one from the Alexandria database"}, "values": {"plasma_frequency_eV": 3.71, "rms_fermi_velocity_1e5_m_per_s": 3.99, "resistivity_times_mean_free_path_1e-16_ohm_m2": 16.0, "lowest_plasma_frequency_eV": 2.5, "highest_plasma_frequency_eV": 4.19, "resistivity_times_mean_free_path_along_best_axis_1e-16_ohm_m2": 13.2, "resistivity_times_mean_free_path_along_worst_axis_1e-16_ohm_m2": 27.8}, "ground_state": {"method": "r²SCAN", "program": "dft", "energy_above_hull_meV_per_atom": 26, "magnetic_order": "none"}, "notes_on_the_results": {"notes": ["The plasma frequency is 4.19 eV in the ab plane and 2.50 along c, with a root mean square of 3.71. On their own k-mesh, these sums have 0.52 states per eV and atom at the Fermi level.", "The resistivity times λ is 13.2 × 10⁻¹⁶ Ω m² in the ab plane and 27.8 along c, with a harmonic mean of 16.0."]}, "run_times": {"this_property": ["r²SCAN single point with band energies (10 atoms, 294 k-points, bands at 60 k-points): 23 s on 4 vCPUs (AMD EPYC).", "r²SCAN single point with band energies, 4 runs (10 atoms, 294 k-points): from 11 s (bands at 135 k-points) to 24 s (bands at 320 k-points) on 16 vCPUs (AMD EPYC), summing to 64 s.", "BoltzTraP2, band interpolation and Boltzmann transport, 3 runs (10 atoms, 5 bands): from 3 s (60 irreducible k-points) to 3 s (324 irreducible k-points) on 4 vCPUs (Intel Xeon), summing to 9 s.", "Together these used 19 vCPU-minutes."]}}